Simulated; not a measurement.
{"property": "formation energy and charge levels of a defect in a 2D semiconductor or insulator", "host": "monolayer ZrS₂ (1T)", "formula": "ZrS2", "defect": "an adatom of Cl", "symbol": "Cl_ad", "series": ["Adatoms on monolayer ZrS₂, with what is put in changing", "Monolayers with Cl as an adatom, with the host changing"], "method": "Plane-wave PAW DFT in our DFT code, on a free-standing monolayer that repeats only in its plane, with no symmetry and no vibrations. r²SCAN+rVV10 made 83 rough relaxations in a cell of 36 sites at one k-point, from different sites, remade bonds, random moves and net spins, and from the lowest neutral shapes among 120 relaxations in the learned potential PET-MAD and in another. r²SCAN+rVV10 relaxed the lowest few at each charge in the main cell of 108 sites at Γ, and HSE06, which has no dispersion here, relaxed the lowest few of those, and each charge's shape at the next. r²SCAN+rVV10 also tried HSE06's lowest. rev-vdW-DF2 relaxed only r²SCAN+rVV10's lowest, or failing that HSE06's. Each of these three functionals has its own lattice, which is held. Forces were brought under 0.025 eV/Å. The charges from −2 to +2 were tried. The screened hybrid is a single point on HSE06's structure. It is r²SCAN with a share of exact exchange that follows the sheet's calculated screening, from 9% at short range to 100% at long range. Spin–orbit coupling is only in the values that name it, which are single points with any moment along the normal. Each listed charge's lowest state in the main cell was tested by our DFT code's search for lower electronic states. A charged cell is corrected to a lone defect by our own form of the dielectric-slab correction (after Komsa and others, Phys. Rev. X 4, 031044), with r²SCAN+rVV10's static polarisabilities and the far atoms' potentials.", "lab_check_and_known_error": "This kind missed its lab check for levels, sites and ionisation energies, and passed it for the type of doping. The levels were measured by tunnelling in Mo and W dichalcogenides on substrates, while these sheets are free, and are themselves uncertain by 0.1 to 0.35 eV. With spin–orbit shifts added, HSE06's one-electron levels missed 21 measured depths by 0.30 eV on average (14% of the gap, against a mark of 10%), mostly by being shallower, and ordered 87% of clearly different pairs rightly. Its charge transition levels missed 12 by 0.29 eV (15%), the screened hybrid's by 0.27 (14%), and both ordered only 55% rightly. HSE06 had the measured type of doping in 24 of 26 cases, and the site, shape or spin in 10 of 14, some of them measured on thicker crystals, and two hosts' ionisation energies missed by 3% on average. Before doubtful measurements were set aside those were 25 of 29, 10 of 15 and, for three hosts, 6%. No formation energy was checked against a measurement. In r²SCAN+rVV10, and mostly in Mo and W dichalcogenides, a cell about twice as large moved formation energies and levels by 0.02 eV on average (under 1% of the mean energy or gap), though a shallow carrier's can move by 0.2. In that functional VASP repeated 49 formation energies to 0.02 eV on average (0.7% of their mean size), and 99 levels to under 0.01 eV (0.3% of the gap). In 59 cases from across this kind, a search with three times the starts found an HSE06 state that was over 0.1 eV lower (4% of a typical gap) at 10 of 195 charges, by up to 0.85 eV, though at none in a Mo or W dichalcogenide.", "definitions": "A defect counts as named while its guests stay near their sites and no other atom leaves its own by most of a bond. Other defects of the same atoms, such as swaps, weren't searched in full. Charge transition levels are thermodynamic, between the lowest shapes and spins found at each charge, and include the weakly screened energy of charging a sheet in vacuum. Of the band gaps, only the screened hybrid's and G₀W₀'s have that energy too, so a level just beyond another method's edge (a negative depth) can be inside a free sheet's gap. The screened hybrid's depths can be a few tenths of an eV too large, as its gap is mostly wider than G₀W₀'s and lacks spin–orbit coupling. A substrate or a dielectric would narrow the gap, and make donors and acceptors shallower. A carrier spreads over the cell if its mean weight on the outer half of the atoms is over 60% of that on all. A charge that is only such a carrier isn't counted, and a method that doesn't hold a charge has no value for its levels. A defect that is positive at mid-gap acts as a donor, and one that is negative as an acceptor, while a neutral one may still be a deep trap. There two charges are given where a level lies within 0.1 eV, and a neutral defect's spread carrier counts as given up. The screening length is 2π times the in-plane polarisability. One-electron levels are Kohn–Sham eigenvalues above that method's valence band, aligned by the far atoms with no charge correction. They're among the ten bands on either side of the last filled one, less those that spread over the cell. Without spin or spin–orbit coupling each holds two electrons. HSE06's solid reservoirs have r²SCAN+rVV10's cells, which are scaled to its own minimum unless they hold layers, chains or molecules. In a limit that is rich in one of the host's elements, the monolayer sets the other's, and no further compound is considered. A method in which the monolayer is unstable against its elements has no such limits. Heights count from the bent sheet, and nearest atoms are in Å from the defect's middle, with z along the normal. Moments are Hirshfeld's. A small v is a vacancy.", "notes": ["Cl_ad(0) ended with another shape in rev-vdW-DF2 than it started with.", "At the charge +2, r²SCAN+rVV10 didn't hold a further hole at the defect, though a run held it with the same atoms as another defect.", "At the charge -2, r²SCAN+rVV10 didn't hold a further electron at the defect."], "host_values": {"lattice_constants_Å": {"HSE06": [3.678], "r²SCAN+rVV10": [3.678], "rev-vdW-DF2": [3.664]}, "bonds_in_HSE06_Å": {"Zr–S": [2.56]}, "band_gap_eV": {"HSE06": 2.05, "screened hybrid": 2.86, "r²SCAN+rVV10": 1.54, "rev-vdW-DF2": 1.14, "r²SCAN+rVV10 with spin–orbit coupling": 1.49, "G₀W₀ from r²SCAN, on HSE06's structure": 2.77}, "valence_band_from_the_vacuum_eV": {"HSE06": -7.11, "screened hybrid": -7.51, "r²SCAN+rVV10": -6.8, "rev-vdW-DF2": -6.59, "r²SCAN+rVV10 with spin–orbit coupling": -6.76}, "static_screening_length_in_r²SCAN+rVV10_Å": 122.3, "carriers_trapped_by_the_perfect_sheet": {"about": "In the same cells and methods, the sheet with no defect was searched for a pair of holes or of electrons that traps itself, from joined atoms and broken bonds, and in HSE06 for a single carrier, from a few distortions. A positive depth means that they are lower trapped than in the band, and a negative one that the state is metastable. No barrier to trapping was calculated, and none of this was checked against a measurement.", "states": [{"carriers": "two holes", "structure_in_HSE06": "Of the host's atoms, these have drawn together: S–S from 3.68 to 2.08 Å. Of the host's atoms, these have drawn apart: S–Zr from 2.56 to 3.67 Å (×2). The sheet bends by 0.3 Å across the cell.", "transition": "(+2/0)", "above_the_valence_band_eV": {"HSE06": -0.04, "screened hybrid": 0.24, "r²SCAN+rVV10": -0.44}}]}, "formation_energy_eV_per_formula_unit": {"HSE06": -5.29, "r²SCAN+rVV10": -5.19, "rev-vdW-DF2": -4.7}}, "formation_energy_when_neutral_eV": {"caution": "Some of these results are doubtful; see the notes after them.", "from Cl₂ gas": {"HSE06": 0.67, "r²SCAN+rVV10": 0.38, "rev-vdW-DF2": 0.19}, "notes_on_the_results": {"caution": ["In rev-vdW-DF2 a carrier spreads over the cell, unlike in HSE06."]}}, "energy_released_as_the_free_neutral_atom_joins_the_sheet_eV": {"HSE06": 0.64, "r²SCAN+rVV10": 0.93, "rev-vdW-DF2": 1.23}, "charge_with_the_Fermi_level_at_mid_gap": {"HSE06": "+1 or -1", "screened hybrid": "-1", "r²SCAN+rVV10": "-1", "rev-vdW-DF2": "-1"}, "charges_stable_within_the_gap": {"HSE06": [1, -1], "screened hybrid": [1, -1]}, "charge_transition_levels": [{"transition": "(+1/0)", "caution": "Some of these results are doubtful; see the notes after them.", "from_the_vacuum_eV": {"HSE06": -5.72, "screened hybrid": -5.85, "r²SCAN+rVV10": -5.86, "rev-vdW-DF2": -6.04, "r²SCAN+rVV10 with spin–orbit coupling": -5.86}, "above_the_valence_band_eV": {"HSE06": 1.39, "screened hybrid": 1.66, "r²SCAN+rVV10": 0.94, "rev-vdW-DF2": 0.56, "r²SCAN+rVV10 with spin–orbit coupling": 0.9}, "below_the_conduction_band_eV": {"HSE06": 0.66, "screened hybrid": 1.2, "r²SCAN+rVV10": 0.6, "rev-vdW-DF2": 0.58, "r²SCAN+rVV10 with spin–orbit coupling": 0.6}, "notes_on_the_results": {"caution": ["In rev-vdW-DF2 a carrier spreads over the cell, unlike in HSE06. In HSE06 the charge 0 is never the lowest (negative U)."]}}, {"transition": "(0/-1)", "caution": "Some of these results are doubtful; see the notes after them.", "from_the_vacuum_eV": {"HSE06": -6.6, "screened hybrid": -6.62, "r²SCAN+rVV10": -6.55, "rev-vdW-DF2": -6.39, "r²SCAN+rVV10 with spin–orbit coupling": -6.54}, "above_the_valence_band_eV": {"HSE06": 0.51, "screened hybrid": 0.89, "r²SCAN+rVV10": 0.25, "rev-vdW-DF2": 0.2, "r²SCAN+rVV10 with spin–orbit coupling": 0.21}, "below_the_conduction_band_eV": {"HSE06": 1.54, "screened hybrid": 1.97, "r²SCAN+rVV10": 1.28, "rev-vdW-DF2": 0.94, "r²SCAN+rVV10 with spin–orbit coupling": 1.28}, "notes_on_the_results": {"caution": ["In rev-vdW-DF2 a carrier spreads over the cell, unlike in HSE06. In HSE06 the charge 0 is never the lowest (negative U)."]}}, {"transition": "(+1/-1)", "from_the_vacuum_eV": {"HSE06": -6.16, "screened hybrid": -6.23, "r²SCAN+rVV10": -6.2, "rev-vdW-DF2": -6.21, "r²SCAN+rVV10 with spin–orbit coupling": -6.2}, "above_the_valence_band_eV": {"HSE06": 0.95, "screened hybrid": 1.27, "r²SCAN+rVV10": 0.6, "rev-vdW-DF2": 0.38, "r²SCAN+rVV10 with spin–orbit coupling": 0.55}, "below_the_conduction_band_eV": {"HSE06": 1.1, "screened hybrid": 1.58, "r²SCAN+rVV10": 0.94, "rev-vdW-DF2": 0.76, "r²SCAN+rVV10 with spin–orbit coupling": 0.94}}], "agreement_of_the_methods": "HSE06, r²SCAN+rVV10 and rev-vdW-DF2 agree on the sign of the formation energy from the elements, and span 0.48 eV, or 72% of the largest. HSE06, screened hybrid, r²SCAN+rVV10 and rev-vdW-DF2 agree on its charge at mid-gap, though a level lies close to there. From the vacuum, the 4 functionals' (+1/0) levels span 0.32 eV, or 16% of HSE06's gap. From the vacuum, the 4 functionals' (0/-1) levels span 0.23 eV, or 11% of HSE06's gap. From the vacuum, the 4 functionals' (+1/-1) levels span 0.07 eV, or 3% of HSE06's gap.", "states": [{"charge": 1, "method": "HSE06", "net_spin_μB": 0, "structure": "One Cl lies 1.91 Å beyond the sheet's outer plane of atoms, in line with a site of S along the normal, with 1 S at 2.00 Å.", "Bader_charges_e": ["Cl -0.17"], "one_electron_levels_in_the_gap_eV": {"HSE06": [], "r²SCAN+rVV10 with spin–orbit coupling": []}, "charge_correction_eV": 0.47, "nearest_atoms": ["Cl 0.00 0.00 3.23", "S 0.00 0.00 1.23", "S 1.80 -3.16 1.33", "S 3.63 0.02 1.33", "S 1.83 3.14 1.33", "S -1.83 3.14 1.33", "S -1.81 -3.16 1.33", "S -3.64 0.01 1.33", "Zr 1.98 1.15 -0.22", "Zr 0.00 -2.29 -0.22", "Zr -1.99 1.15 -0.22"], "next_states_found": [{"higher_by_eV": {"HSE06": 0.19}, "net_spin_μB": 0, "structure": "One S lies 0.56 Å beyond the sheet's outer plane of atoms, with 1 S at 2.08 Å and 2 Zr at 2.51 and 2.87 Å. One Cl lies 0.60 Å outwards and 0.87 Å sideways from a site of S, with 2 Zr at 2.63 Å. From it, that site's other neighbours are 1 Zr at 3.85 Å. The sheet bends by 0.3 Å across the cell."}]}, {"charge": 0, "method": "HSE06", "net_spin_μB": 1, "structure": "One Cl lies 1.67 Å beyond the sheet's outer plane of atoms, leaning from its nearest atom, with 1 Zr at 2.59 Å. The sheet bends by 0.3 Å across the cell.", "largest_moments_μB": ["Cl 0.39", "S 0.37", "S 0.09"], "Bader_charges_e": ["Cl -0.38"], "one_electron_levels_in_the_gap_eV": {"HSE06": ["1.36: down, empty, 51% on S, 32% on Cl, 17% on Zr"], "r²SCAN+rVV10 with spin–orbit coupling": ["0.67: empty"]}, "nearest_atoms": ["Cl 0.00 0.00 3.37", "S 1.61 -0.92 1.69", "Zr -0.52 0.31 0.85", "S -2.62 -0.85 1.74", "S -0.57 2.70 1.73"], "next_states_found": [{"higher_by_eV": {"HSE06": 0.08}, "net_spin_μB": 1, "structure": "One Cl lies 2.20 Å beyond the sheet's outer plane of atoms, in line with a site of S along the normal, with 1 S at 2.22 Å."}, {"higher_by_eV": {"HSE06": 0.27}, "net_spin_μB": 1, "structure": "One Cl lies 1.80 Å beyond the sheet's outer plane of atoms, in line with a site of Zr along the normal, with 1 Zr at 2.41 Å. The sheet bends by 0.5 Å across the cell."}]}, {"charge": -1, "method": "HSE06", "net_spin_μB": 0, "structure": "One Cl lies 1.82 Å beyond the sheet's outer plane of atoms, in line with a site of Zr along the normal, with 1 Zr at 2.43 Å. The sheet bends by 0.5 Å across the cell.", "Bader_charges_e": ["Cl -0.61"], "one_electron_levels_in_the_gap_eV": {"HSE06": [], "r²SCAN+rVV10 with spin–orbit coupling": []}, "charge_correction_eV": 0.49, "nearest_atoms": ["Cl 0.00 0.00 3.70", "Zr 0.00 0.00 1.26", "S 2.17 -1.26 1.91", "S 0.00 2.51 1.90", "S -2.17 -1.25 1.90"]}], "lowest_neutral_shapes_of_the_search": [{"method": "r²SCAN+rVV10, roughly, in the small cell", "above_the_lowest_eV": 0.0, "net_spin_μB": 1, "structure": "One Cl lies 1.66 Å beyond the sheet's outer plane of atoms, leaning from its nearest atom, with 1 Zr at 2.61 Å."}, {"method": "r²SCAN+rVV10, roughly, in the small cell", "above_the_lowest_eV": 0.05, "net_spin_μB": 1, "structure": "One Cl lies 2.23 Å beyond the sheet's outer plane of atoms, in line with a site of S along the normal, with 1 S at 2.25 Å."}, {"method": "r²SCAN+rVV10, roughly, in the small cell", "above_the_lowest_eV": 0.72, "net_spin_μB": 1, "structure": "One S lies 0.55 Å beyond the sheet's outer plane of atoms, with 1 S at 2.10 Å and 2 Zr at 2.51 and 2.87 Å. One Cl lies 0.58 Å outwards and 0.89 Å sideways from a site of S, with 2 Zr at 2.63 Å. From it, that site's other neighbours are 1 Zr at 3.83 Å."}], "run_times": ["r²SCAN+rVV10 single point in our DFT code (36 atoms): 11 s on 4 vCPUs (AMD EPYC).", "r²SCAN+rVV10 rough relaxations of the search, up to eight in turn, in our DFT code, 15 runs (37 atoms): 50 to 3,522 s each on 4 vCPUs (AMD EPYC, Intel Xeon).", "relaxations with a learned potential, and not DFT (37 atoms): 8 s on one shared H100.", "relaxations with the learned potential PET-MAD, and not DFT (37 atoms): 80 s on 16 vCPUs (AMD EPYC).", "r²SCAN+rVV10 single point in our DFT code, 5 runs (108 to 109 atoms): 29 to 152 s each on 16 vCPUs (AMD EPYC, Intel Xeon).", "r²SCAN+rVV10 relaxation in our DFT code, 9 runs (109 atoms): 45 to 424 s each on 16 vCPUs (AMD EPYC, Intel Xeon).", "HSE06 single point in our DFT code (108 atoms): 15 s on one H200.", "HSE06 relaxation in our DFT code, 6 runs (109 atoms): 93 to 594 s each on 16 vCPUs (AMD EPYC, Intel Xeon).", "HSE06 relaxation in our DFT code, 3 runs (109 atoms): 12 to 17 s each on one H200.", "HSE06 search for a lower electronic state in our DFT code, 3 runs (109 atoms): 23 to 41 s each on one H200.", "r²SCAN+rVV10 search for a lower electronic state in our DFT code, 4 runs (109 atoms): 118 to 407 s each on 16 vCPUs (AMD EPYC, Intel Xeon).", "screened hybrid single point in our DFT code (108 atoms): 24 s on one H100.", "screened hybrid single point with a search for a lower electronic state in our DFT code, 3 runs (109 atoms): 33 to 69 s each on one H200.", "rev-vdW-DF2 single point in our DFT code (108 atoms): 21 s on 16 vCPUs (AMD EPYC).", "rev-vdW-DF2 relaxation with a search for a lower electronic state in our DFT code, 3 runs (109 atoms): 46 to 336 s each on 16 vCPUs (AMD EPYC, Intel Xeon).", "r²SCAN+rVV10 spin–orbit single point in our DFT code (108 atoms): 16 s on one H200.", "r²SCAN+rVV10 spin–orbit single point with a search for a lower electronic state in our DFT code, 3 runs (109 atoms): 15 to 23 s each on one H200.", "HSE06 search for a lower electronic state in our DFT code (109 atoms): 2,702 s on 16 vCPUs (Intel Xeon)."]}